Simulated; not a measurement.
{"material": "amorphous Zr₀.₆Ga₀.₄O₁.₈ on 4H-SiC", "family": "amorphous insulators on GaN and silicon carbide", "design": {"channel": "4H-SiC", "host": "Zr", "guest": "Ga", "share": 0.4, "nitrogen": 0}, "what": "one periodic stack of amorphous Zr₀.₆Ga₀.₄O₁.₈ and 4H-SiC(0001), with two interfaces", "formula": "Ga14Zr21C120H24O75Si120", "method": "Quenched from the melt with the learned potential PET-MAD, and partly relaxed in r²SCAN with the channel's inner planes held. The barriers use this stack's line-up, HSE06 edges for the channel, and dielectric-dependent PBE0 edges for the vibrating glass. The channel is two mirrored halves, whose backs are capped with hydrogen and face each other across a gap.", "check_against_measurements": {"summary": "Barriers for holes were compared with 18 photoemission values from three groups, mostly of simple oxides on GaN. A change of insulator within one group's values was 0.63 eV off, against 1.03 eV for predicting no change, but among the metal oxides alone it was hardly better than predicting no change. Barriers for electrons failed the same check (1.6 eV off, no better than no change), and oxynitrides, the interface's own dipole and the other properties are unchecked.", "properties": {"barrier for holes": {"bar": "missed, with an error in a change of 0.63 eV, where 0.5 was allowed and predicting no change gives 1.03", "least_change_taken_as_resolved": "0.65 eV"}}, "failed": {"barrier for electrons": "an error in a change of 1.63 eV, against a bar of 0.50 and 1.60 for predicting no change"}}, "known_limit": "Against 12 measured cases on GaN and SiC, ten of this method's conduction edges were within about 0.8 eV, as often high as low. MgO's was about 3 eV too low, and that of an oxide of Al and Ti 1.5 eV too high. So a change in the barrier for electrons between insulators was no better than predicting none.", "caveats": ["By our own rule, a cell is partly crystallised if its cations' strongest Bragg peak is over half a perfect crystal's. Glassy ones have 0.15 to 0.4 of it, and some lie between.", "The hybrid's gaps of these glasses can miss those of real films by about 2 eV either way. Silica's is 9.9 eV against a measured 8.9 (Afanas'ev and Stesmans, 2000), and MgO's barriers on GaN are 2.3 eV for holes and 0.1 for electrons, against a measured 1.2 and 2.8 (Supardan and colleagues, 2019)."], "quench_ps": 13.8, "partly_crystallised": false, "strongest_bragg_peak_of_the_cations": 0.382, "barriers_ev": {"electrons": 0.152, "holes": 2.233}, "r2scan_gap_at_one_k_point_ev": 2.477, "largest_force_left_ev_angstrom": 0.109, "structure_from_learned_potential": {"lattice_angstrom": [[9.228, 5.328, 0.0], [-9.228, 5.328, 0.0], [0.0, 0.0, 43.361]], "sites_fractional": [["Si", 0.0004, 0.5056, 0.6323], ["Si", 0.1683, 0.8373, 0.631], ["Si", 0.001, 0.0028, 0.6319], ["Si", 0.1711, 0.338, 0.6332], ["Si", 0.3325, 0.6678, 0.6305], ["Si", 0.3369, 0.1714, 0.6324], ["Si", 0.5045, 0.5025, 0.6308], ["Si", 0.6639, 0.8331, 0.6321], ["Si", 0.4992, 0.0017, 0.6331], ["Si", 0.6674, 0.3318, 0.6328], ["Si", 0.8344, 0.6706, 0.6306], ["Si", 0.8319, 0.1655, 0.6334], ["C", 0.1668, 0.6691, 0.6168], ["C", 0.336, 0.0042, 0.6175], ["C", 0.1688, 0.1702, 0.6185], ["C", 0.3355, 0.502, 0.6173], ["C", 0.4994, 0.8358, 0.6178], ["C", 0.503, 0.3343, 0.6172], ["C", 0.668, 0.6706, 0.6168], ["C", 0.8327, 0.0005, 0.618], ["C", 0.6671, 0.1662, 0.6182], ["C", 0.8322, 0.5004, 0.6179], ["C", 0.0017, 0.8372, 0.6169], ["C", 0.0005, 0.3349, 0.6193], ["Si", 0.1665, 0.6669, 0.5737], ["Si", 0.3342, 0.001, 0.5741], ["Si", 0.1671, 0.1675, 0.5744], ["Si", 0.3333, 0.4999, 0.5739], ["Si", 0.4999, 0.8341, 0.574], ["Si", 0.5006, 0.3331, 0.5739], ["Si", 0.6668, 0.6676, 0.5736], ["Si", 0.833, 0.0001, 0.5742], ["Si", 0.6666, 0.1664, 0.5743], ["Si", 0.8328, 0.4996, 0.5741], ["Si", 0.0004, 0.8343, 0.5737], ["Si", 0.9999, 0.3333, 0.5748], ["C", 0.1667, 0.5, 0.5595], ["C", 0.3333, 0.8333, 0.5595], ["C", 0.1667, 1.0, 0.5595], ["C", 0.3333, 0.3333, 0.5595], ["C", 0.5, 0.6667, 0.5595], ["C", 0.5, 0.1667, 0.5595], ["C", 0.6667, 0.5, 0.5595], ["C", 0.8333, 0.8333, 0.5595], ["C", 0.6667, 1.0, 0.5595], ["C", 0.8333, 0.3333, 0.5595], ["C", 0.0, 0.6667, 0.5595], ["C", 0.0, 0.1667, 0.5595], ["Si", 0.1667, 0.5, 0.5159], ["Si", 0.3333, 0.8333, 0.5159], ["Si", 0.1667, 1.0, 0.5159], ["Si", 0.3333, 0.3333, 0.5159], ["Si", 0.5, 0.6667, 0.5159], ["Si", 0.5, 0.1667, 0.5159], ["Si", 0.6667, 0.5, 0.5159], ["Si", 0.8333, 0.8333, 0.5159], ["Si", 0.6667, 1.0, 0.5159], ["Si", 0.8333, 0.3333, 0.5159], ["Si", 0.0, 0.6667, 0.5159], ["Si", 0.0, 0.1667, 0.5159], ["C", 0.1667, 0.6667, 0.5013], ["C", 0.3333, 0.0, 0.5013], ["C", 0.1667, 0.1667, 0.5013], ["C", 0.3333, 0.5, 0.5013], ["C", 0.5, 0.8333, 0.5013], ["C", 0.5, 0.3333, 0.5013], ["C", 0.6667, 0.6667, 0.5013], ["C", 0.8333, 0.0, 0.5013], ["C", 0.6667, 0.1667, 0.5013], ["C", 0.8333, 0.5, 0.5013], ["C", 0.0, 0.8333, 0.5013], ["C", 0.0, 0.3333, 0.5013], ["Si", 0.1667, 0.6667, 0.4578], ["Si", 0.3333, 0.0, 0.4578], ["Si", 0.1667, 0.1667, 0.4578], ["Si", 0.3333, 0.5, 0.4578], ["Si", 0.5, 0.8333, 0.4578], ["Si", 0.5, 0.3333, 0.4578], ["Si", 0.6667, 0.6667, 0.4578], ["Si", 0.8333, 0.0, 0.4578], ["Si", 0.6667, 0.1667, 0.4578], ["Si", 0.8333, 0.5, 0.4578], ["Si", 0.0, 0.8333, 0.4578], ["Si", 0.0, 0.3333, 0.4578], ["C", 1.0, 0.5, 0.4434], ["C", 0.1667, 0.8333, 0.4434], ["C", 0.0, 0.0, 0.4434], ["C", 0.1667, 0.3333, 0.4434], ["C", 0.3333, 0.6667, 0.4434], ["C", 0.3333, 0.1667, 0.4434], ["C", 0.5, 0.5, 0.4434], ["C", 0.6667, 0.8333, 0.4434], ["C", 0.5, 1.0, 0.4434], ["C", 0.6667, 0.3333, 0.4434], ["C", 0.8333, 0.6667, 0.4434], ["C", 0.8333, 0.1667, 0.4434], ["Si", 1.0, 0.5, 0.3997], ["Si", 0.1667, 0.8333, 0.3997], ["Si", 0.0, 0.0, 0.3997], ["Si", 0.1667, 0.3333, 0.3997], ["Si", 0.3333, 0.6667, 0.3997], ["Si", 0.3333, 0.1667, 0.3997], ["Si", 0.5, 0.5, 0.3997], ["Si", 0.6667, 0.8333, 0.3997], ["Si", 0.5, 1.0, 0.3997], ["Si", 0.6667, 0.3333, 0.3997], ["Si", 0.8333, 0.6667, 0.3997], ["Si", 0.8333, 0.1667, 0.3997], ["C", 0.1667, 0.6667, 0.3852], ["C", 0.3333, 0.0, 0.3852], ["C", 0.1667, 0.1667, 0.3852], ["C", 0.3333, 0.5, 0.3852], ["C", 0.5, 0.8333, 0.3852], ["C", 0.5, 0.3333, 0.3852], ["C", 0.6667, 0.6667, 0.3852], ["C", 0.8333, 0.0, 0.3852], ["C", 0.6667, 0.1667, 0.3852], ["C", 0.8333, 0.5, 0.3852], ["C", 0.0, 0.8333, 0.3852], ["C", 0.0, 0.3333, 0.3852], ["H", 0.1667, 0.6667, 0.3605], ["H", 0.3333, 0.0, 0.3605], ["H", 0.1667, 0.1667, 0.3605], ["H", 0.3333, 0.5, 0.3605], ["H", 0.5, 0.8333, 0.3605], ["H", 0.5, 0.3333, 0.3605], ["H", 0.6667, 0.6667, 0.3605], ["H", 0.8333, 0.0, 0.3605], ["H", 0.6667, 0.1667, 0.3605], ["H", 0.8333, 0.5, 0.3605], ["H", 0.0, 0.8333, 0.3605], ["H", 0.0, 0.3333, 0.3605], ["Si", 0.0046, 0.5001, 0.0002], ["Si", 0.1702, 0.832, 0.9996], ["Si", 0.0019, 0.998, 0.9991], ["Si", 0.169, 0.3333, 0.999], ["Si", 0.3361, 0.6665, 0.9993], ["Si", 0.3323, 0.1611, 0.9986], ["Si", 0.5021, 0.4978, 0.9974], ["Si", 0.6695, 0.8347, 0.9996], ["Si", 0.5006, 0.9968, 0.0005], ["Si", 0.6699, 0.3318, 0.0002], ["Si", 0.8394, 0.6659, 0.0007], ["Si", 0.8359, 0.1649, 0.9993], ["C", 0.1705, 0.667, 0.0146], ["C", 0.3348, 0.9983, 0.0145], ["C", 0.1688, 0.1657, 0.0135], ["C", 0.337, 0.4998, 0.0132], ["C", 0.5025, 0.8325, 0.0144], ["C", 0.499, 0.3305, 0.013], ["C", 0.6693, 0.6652, 0.0133], ["C", 0.8361, 0.9989, 0.0142], ["C", 0.668, 0.1637, 0.0144], ["C", 0.8361, 0.4988, 0.0146], ["C", 0.0038, 0.8326, 0.0145], ["C", 0.0022, 0.3323, 0.014], ["Si", 0.1675, 0.667, 0.058], ["Si", 0.3334, 0.9998, 0.058], ["Si", 0.1672, 0.1666, 0.0574], ["Si", 0.3343, 0.5, 0.0573], ["Si", 0.5005, 0.8333, 0.0579], ["Si", 0.4992, 0.3328, 0.0573], ["Si", 0.6668, 0.6662, 0.0575], ["Si", 0.8339, 0.9998, 0.0577], ["Si", 0.6668, 0.166, 0.0579], ["Si", 0.8338, 0.4998, 0.0581], ["Si", 0.0007, 0.8333, 0.058], ["Si", 0.0004, 0.3331, 0.0577], ["C", 0.1667, 0.5, 0.0725], ["C", 0.3333, 0.8333, 0.0725], ["C", 0.1667, 1.0, 0.0725], ["C", 0.3333, 0.3333, 0.0725], ["C", 0.5, 0.6667, 0.0725], ["C", 0.5, 0.1667, 0.0725], ["C", 0.6667, 0.5, 0.0725], ["C", 0.8333, 0.8333, 0.0725], ["C", 0.6667, 1.0, 0.0725], ["C", 0.8333, 0.3333, 0.0725], ["C", 0.0, 0.6667, 0.0725], ["C", 0.0, 0.1667, 0.0725], ["Si", 0.1667, 0.5, 0.1161], ["Si", 0.3333, 0.8333, 0.1161], ["Si", 0.1667, 1.0, 0.1161], ["Si", 0.3333, 0.3333, 0.1161], ["Si", 0.5, 0.6667, 0.1161], ["Si", 0.5, 0.1667, 0.1161], ["Si", 0.6667, 0.5, 0.1161], ["Si", 0.8333, 0.8333, 0.1161], ["Si", 0.6667, 1.0, 0.1161], ["Si", 0.8333, 0.3333, 0.1161], ["Si", 0.0, 0.6667, 0.1161], ["Si", 0.0, 0.1667, 0.1161], ["C", 0.1667, 0.6667, 0.1307], ["C", 0.3333, 0.0, 0.1307], ["C", 0.1667, 0.1667, 0.1307], ["C", 0.3333, 0.5, 0.1307], ["C", 0.5, 0.8333, 0.1307], ["C", 0.5, 0.3333, 0.1307], ["C", 0.6667, 0.6667, 0.1307], ["C", 0.8333, 0.0, 0.1307], ["C", 0.6667, 0.1667, 0.1307], ["C", 0.8333, 0.5, 0.1307], ["C", 0.0, 0.8333, 0.1307], ["C", 0.0, 0.3333, 0.1307], ["Si", 0.1667, 0.6667, 0.1742], ["Si", 0.3333, 0.0, 0.1742], ["Si", 0.1667, 0.1667, 0.1742], ["Si", 0.3333, 0.5, 0.1742], ["Si", 0.5, 0.8333, 0.1742], ["Si", 0.5, 0.3333, 0.1742], ["Si", 0.6667, 0.6667, 0.1742], ["Si", 0.8333, 0.0, 0.1742], ["Si", 0.6667, 0.1667, 0.1742], ["Si", 0.8333, 0.5, 0.1742], ["Si", 0.0, 0.8333, 0.1742], ["Si", 0.0, 0.3333, 0.1742], ["C", 1.0, 0.5, 0.1886], ["C", 0.1667, 0.8333, 0.1886], ["C", 0.0, 0.0, 0.1886], ["C", 0.1667, 0.3333, 0.1886], ["C", 0.3333, 0.6667, 0.1886], ["C", 0.3333, 0.1667, 0.1886], ["C", 0.5, 0.5, 0.1886], ["C", 0.6667, 0.8333, 0.1886], ["C", 0.5, 1.0, 0.1886], ["C", 0.6667, 0.3333, 0.1886], ["C", 0.8333, 0.6667, 0.1886], ["C", 0.8333, 0.1667, 0.1886], ["Si", 1.0, 0.5, 0.2323], ["Si", 0.1667, 0.8333, 0.2323], ["Si", 0.0, 0.0, 0.2323], ["Si", 0.1667, 0.3333, 0.2323], ["Si", 0.3333, 0.6667, 0.2323], ["Si", 0.3333, 0.1667, 0.2323], ["Si", 0.5, 0.5, 0.2323], ["Si", 0.6667, 0.8333, 0.2323], ["Si", 0.5, 1.0, 0.2323], ["Si", 0.6667, 0.3333, 0.2323], ["Si", 0.8333, 0.6667, 0.2323], ["Si", 0.8333, 0.1667, 0.2323], ["C", 0.1667, 0.6667, 0.2468], ["C", 0.3333, 0.0, 0.2468], ["C", 0.1667, 0.1667, 0.2468], ["C", 0.3333, 0.5, 0.2468], ["C", 0.5, 0.8333, 0.2468], ["C", 0.5, 0.3333, 0.2468], ["C", 0.6667, 0.6667, 0.2468], ["C", 0.8333, 0.0, 0.2468], ["C", 0.6667, 0.1667, 0.2468], ["C", 0.8333, 0.5, 0.2468], ["C", 0.0, 0.8333, 0.2468], ["C", 0.0, 0.3333, 0.2468], ["H", 0.1667, 0.6667, 0.2715], ["H", 0.3333, 0.0, 0.2715], ["H", 0.1667, 0.1667, 0.2715], ["H", 0.3333, 0.5, 0.2715], ["H", 0.5, 0.8333, 0.2715], ["H", 0.5, 0.3333, 0.2715], ["H", 0.6667, 0.6667, 0.2715], ["H", 0.8333, 0.0, 0.2715], ["H", 0.6667, 0.1667, 0.2715], ["H", 0.8333, 0.5, 0.2715], ["H", 0.0, 0.8333, 0.2715], ["H", 0.0, 0.3333, 0.2715], ["Zr", 0.0525, 0.9574, 0.7601], ["Zr", 0.2004, 0.8389, 0.8698], ["O", 0.5411, 0.7097, 0.7323], ["O", 0.4823, 0.3257, 0.8577], ["O", 0.3681, 0.971, 0.8984], ["O", 0.0368, 0.3478, 0.7158], ["O", 0.9735, 0.08, 0.7338], ["O", 0.3262, 0.6644, 0.6685], ["O", 0.6677, 0.831, 0.9615], ["O", 0.005, 0.6393, 0.8523], ["O", 0.5605, 0.5884, 0.7804], ["Ga", 0.6672, 0.7935, 0.8786], ["O", 0.4854, 0.7572, 0.895], ["Zr", 0.917, 0.7274, 0.8238], ["O", 0.8009, 0.9737, 0.8994], ["O", 0.2767, 0.9723, 0.7767], ["Ga", 0.1466, 0.3093, 0.9225], ["O", 0.9711, 0.2645, 0.9016], ["O", 0.3195, 0.4701, 0.8138], ["O", 0.2254, 0.1096, 0.7297], ["O", 0.179, 0.3427, 0.9619], ["O", 0.7689, 0.2574, 0.7375], ["Zr", 0.5234, 0.4537, 0.8184], ["O", 0.3141, 0.7545, 0.8434], ["O", 0.5656, 0.0838, 0.7826], ["O", 0.0995, 0.8421, 0.7259], ["O", 0.3017, 0.4414, 0.8979], ["Ga", 0.1505, 0.5099, 0.6912], ["O", 0.0058, 0.5759, 0.732], ["O", 0.3422, 0.6812, 0.9618], ["Ga", 0.6742, 0.1718, 0.6981], ["O", 0.4912, 0.9929, 0.9618], ["O", 0.0287, 0.7535, 0.783], ["O", 0.6352, 0.1269, 0.9114], ["O", 0.8447, 0.6691, 0.9616], ["O", 0.9938, 0.0094, 0.6699], ["O", 0.71, 0.5098, 0.7242], ["O", 0.4274, 0.2551, 0.7944], ["O", 0.0128, 0.5176, 0.963], ["Zr", 0.4665, 0.799, 0.7038], ["Ga", 0.9818, 0.0915, 0.8825], ["O", 0.8405, 0.6789, 0.6677], ["O", 0.1246, 0.1082, 0.7948], ["Zr", 0.8997, 0.6625, 0.7094], ["O", 0.1746, 0.8503, 0.6682], ["Ga", 0.7202, 0.0896, 0.7613], ["O", 0.3876, 0.4155, 0.7247], ["O", 0.6529, 0.8329, 0.6704], ["O", 0.184, 0.3556, 0.6711], ["O", 0.5159, 0.5851, 0.8563], ["Ga", 0.4511, 0.1448, 0.7638], ["Zr", 0.3649, 0.5497, 0.7623], ["O", 0.8143, 0.1474, 0.6716], ["Zr", 0.4952, 0.448, 0.8969], ["Zr", 0.0063, 0.6494, 0.9319], ["O", 0.8159, 0.8264, 0.8492], ["Ga", 0.6917, 0.7607, 0.7612], ["O", 0.8704, 0.4907, 0.9052], ["O", 0.1202, 0.9256, 0.8392], ["O", 0.0084, 0.5242, 0.6698], ["O", 0.3485, 0.7296, 0.7814], ["Zr", 0.8137, 0.9778, 0.8181], ["O", 0.1069, 0.4337, 0.8485], ["O", 0.8346, 0.8073, 0.7283], ["Ga", 0.527, 0.1723, 0.943], ["O", 0.0719, 0.8472, 0.907], ["Zr", 0.9256, 0.4256, 0.8688], ["O", 0.1399, 0.1374, 0.9071], ["Zr", 0.2899, 0.9992, 0.7009], ["O", 0.8584, 0.8505, 0.7887], ["O", 0.1931, 0.3427, 0.7626], ["O", 0.3303, 0.1395, 0.9597], ["O", 0.4028, 0.0333, 0.8375], ["O", 0.0074, 0.9941, 0.9618], ["Ga", 0.6856, 0.6813, 0.9468], ["O", 0.5011, 0.2729, 0.9108], ["O", 0.5201, 0.5005, 0.6676], ["O", 0.1696, 0.8343, 0.9611], ["O", 0.7364, 0.2724, 0.8544], ["O", 0.3456, 0.1789, 0.6705], ["Zr", 0.0918, 0.311, 0.806], ["O", 0.6693, 0.3258, 0.9632], ["Zr", 0.533, 0.3846, 0.7019], ["Zr", 0.1823, 0.7359, 0.7568], ["O", 0.2692, 0.6141, 0.7258], ["O", 0.8817, 0.1617, 0.7886], ["O", 0.4955, 0.0013, 0.672], ["O", 0.842, 0.1627, 0.9623], ["O", 0.9845, 0.1414, 0.8425], ["Zr", 0.5375, 0.1689, 0.8734], ["O", 0.6634, 0.3165, 0.6712], ["O", 0.3586, 0.8833, 0.7262], ["O", 0.0518, 0.4614, 0.7843], ["O", 0.1931, 0.6759, 0.9037], ["O", 0.6524, 0.9017, 0.7811], ["Zr", 0.3168, 0.5796, 0.8597], ["O", 0.7342, 0.5417, 0.8193], ["O", 0.4985, 0.1796, 0.7217], ["O", 0.6242, 0.9202, 0.8407], ["Ga", 0.1487, 0.9994, 0.937], ["Zr", 0.8335, 0.9709, 0.6995], ["Zr", 0.471, 0.9006, 0.8111], ["O", 0.6651, 0.9983, 0.7196], ["Ga", 0.7952, 0.1216, 0.9231], ["O", 0.6743, 0.6485, 0.9052], ["Zr", 0.3906, 0.816, 0.9268], ["Ga", 0.2648, 0.071, 0.8136], ["O", 0.5198, 0.5093, 0.9589], ["Zr", 0.1718, 0.2638, 0.7187], ["Ga", 0.954, 0.3943, 0.7479]]}, "structure_after_r2scan": {"lattice_angstrom": [[9.228, 5.328, 0.0], [-9.228, 5.328, 0.0], [0.0, 0.0, 43.361]], "sites_fractional": [["Si", 0.9985, 0.5049, 0.6323], ["Si", 0.1662, 0.8363, 0.6312], ["Si", 0.9989, 0.0021, 0.6321], ["Si", 0.1689, 0.3373, 0.6333], ["Si", 0.3306, 0.6668, 0.6305], ["Si", 0.3343, 0.1706, 0.6324], ["Si", 0.5022, 0.5017, 0.631], ["Si", 0.6616, 0.8317, 0.6323], ["Si", 0.4972, 0.0011, 0.6331], ["Si", 0.6655, 0.3314, 0.6329], ["Si", 0.8326, 0.6696, 0.6308], ["Si", 0.8301, 0.1652, 0.6334], ["C", 0.1653, 0.6686, 0.6169], ["C", 0.334, 0.0035, 0.6177], ["C", 0.1666, 0.1694, 0.6186], ["C", 0.3337, 0.5012, 0.6174], ["C", 0.4976, 0.835, 0.618], ["C", 0.5009, 0.3337, 0.6175], ["C", 0.6661, 0.6696, 0.617], ["C", 0.8308, 0.9998, 0.6182], ["C", 0.6654, 0.166, 0.6184], ["C", 0.8305, 0.4999, 0.6181], ["C", 0.9999, 0.8364, 0.6172], ["C", 0.9987, 0.3343, 0.6194], ["Si", 0.1662, 0.6669, 0.5737], ["Si", 0.3339, 0.0009, 0.5741], ["Si", 0.1667, 0.1672, 0.5744], ["Si", 0.3331, 0.4998, 0.5739], ["Si", 0.4996, 0.8339, 0.5741], ["Si", 0.5003, 0.333, 0.574], ["Si", 0.6666, 0.6675, 0.5737], ["Si", 0.8327, 0.9998, 0.5743], ["Si", 0.6662, 0.1664, 0.5744], ["Si", 0.8325, 0.4995, 0.5742], ["Si", 0.0, 0.8341, 0.5738], ["Si", 0.9996, 0.3332, 0.5748], ["C", 0.1667, 0.5, 0.5595], ["C", 0.3333, 0.8333, 0.5595], ["C", 0.1667, 1.0, 0.5595], ["C", 0.3333, 0.3333, 0.5595], ["C", 0.5, 0.6667, 0.5595], ["C", 0.5, 0.1667, 0.5595], ["C", 0.6667, 0.5, 0.5595], ["C", 0.8333, 0.8333, 0.5595], ["C", 0.6667, 1.0, 0.5595], ["C", 0.8333, 0.3333, 0.5595], ["C", 0.0, 0.6667, 0.5595], ["C", 0.0, 0.1667, 0.5595], ["Si", 0.1667, 0.5, 0.5159], ["Si", 0.3333, 0.8333, 0.5159], ["Si", 0.1667, 1.0, 0.5159], ["Si", 0.3333, 0.3333, 0.5159], ["Si", 0.5, 0.6667, 0.5159], ["Si", 0.5, 0.1667, 0.5159], ["Si", 0.6667, 0.5, 0.5159], ["Si", 0.8333, 0.8333, 0.5159], ["Si", 0.6667, 1.0, 0.5159], ["Si", 0.8333, 0.3333, 0.5159], ["Si", 0.0, 0.6667, 0.5159], ["Si", 0.0, 0.1667, 0.5159], ["C", 0.1667, 0.6667, 0.5013], ["C", 0.3333, 0.0, 0.5013], ["C", 0.1667, 0.1667, 0.5013], ["C", 0.3333, 0.5, 0.5013], ["C", 0.5, 0.8333, 0.5013], ["C", 0.5, 0.3333, 0.5013], ["C", 0.6667, 0.6667, 0.5013], ["C", 0.8333, 0.0, 0.5013], ["C", 0.6667, 0.1667, 0.5013], ["C", 0.8333, 0.5, 0.5013], ["C", 0.0, 0.8333, 0.5013], ["C", 0.0, 0.3333, 0.5013], ["Si", 0.1667, 0.6667, 0.4578], ["Si", 0.3333, 0.0, 0.4578], ["Si", 0.1667, 0.1667, 0.4578], ["Si", 0.3333, 0.5, 0.4578], ["Si", 0.5, 0.8333, 0.4578], ["Si", 0.5, 0.3333, 0.4578], ["Si", 0.6667, 0.6667, 0.4578], ["Si", 0.8333, 0.0, 0.4578], ["Si", 0.6667, 0.1667, 0.4578], ["Si", 0.8333, 0.5, 0.4578], ["Si", 0.0, 0.8333, 0.4578], ["Si", 0.0, 0.3333, 0.4578], ["C", 1.0, 0.5, 0.4434], ["C", 0.1667, 0.8333, 0.4434], ["C", 0.0, 0.0, 0.4434], ["C", 0.1667, 0.3333, 0.4434], ["C", 0.3333, 0.6667, 0.4434], ["C", 0.3333, 0.1667, 0.4434], ["C", 0.5, 0.5, 0.4434], ["C", 0.6667, 0.8333, 0.4434], ["C", 0.5, 1.0, 0.4434], ["C", 0.6667, 0.3333, 0.4434], ["C", 0.8333, 0.6667, 0.4434], ["C", 0.8333, 0.1667, 0.4434], ["Si", 1.0, 0.5, 0.3997], ["Si", 0.1667, 0.8333, 0.3997], ["Si", 0.0, 0.0, 0.3997], ["Si", 0.1667, 0.3333, 0.3997], ["Si", 0.3333, 0.6667, 0.3997], ["Si", 0.3333, 0.1667, 0.3997], ["Si", 0.5, 0.5, 0.3997], ["Si", 0.6667, 0.8333, 0.3997], ["Si", 0.5, 1.0, 0.3997], ["Si", 0.6667, 0.3333, 0.3997], ["Si", 0.8333, 0.6667, 0.3997], ["Si", 0.8333, 0.1667, 0.3997], ["C", 0.1667, 0.6667, 0.3852], ["C", 0.3333, 0.0, 0.3852], ["C", 0.1667, 0.1667, 0.3852], ["C", 0.3333, 0.5, 0.3852], ["C", 0.5, 0.8333, 0.3852], ["C", 0.5, 0.3333, 0.3852], ["C", 0.6667, 0.6667, 0.3852], ["C", 0.8333, 0.0, 0.3852], ["C", 0.6667, 0.1667, 0.3852], ["C", 0.8333, 0.5, 0.3852], ["C", 0.0, 0.8333, 0.3852], ["C", 0.0, 0.3333, 0.3852], ["H", 0.1667, 0.6667, 0.3605], ["H", 0.3333, 0.0, 0.3605], ["H", 0.1667, 0.1667, 0.3605], ["H", 0.3333, 0.5, 0.3605], ["H", 0.5, 0.8333, 0.3605], ["H", 0.5, 0.3333, 0.3605], ["H", 0.6667, 0.6667, 0.3605], ["H", 0.8333, 0.0, 0.3605], ["H", 0.6667, 0.1667, 0.3605], ["H", 0.8333, 0.5, 0.3605], ["H", 0.0, 0.8333, 0.3605], ["H", 0.0, 0.3333, 0.3605], ["Si", 0.0024, 0.4996, 0.0005], ["Si", 0.1679, 0.8312, 0.0], ["Si", 1.0, 0.9976, 0.9995], ["Si", 0.167, 0.3325, 0.9992], ["Si", 0.3341, 0.6659, 0.9997], ["Si", 0.3303, 0.1604, 0.999], ["Si", 0.4994, 0.4962, 0.9981], ["Si", 0.6675, 0.8338, 0.9999], ["Si", 0.4986, 0.9961, 0.0006], ["Si", 0.6675, 0.3307, 0.0004], ["Si", 0.8372, 0.6651, 0.0011], ["Si", 0.8338, 0.1643, 0.9995], ["C", 0.1687, 0.6661, 0.0148], ["C", 0.3331, 0.9976, 0.0146], ["C", 0.167, 0.1653, 0.0136], ["C", 0.3348, 0.4991, 0.0134], ["C", 0.5008, 0.8319, 0.0144], ["C", 0.4975, 0.3296, 0.0133], ["C", 0.6674, 0.6645, 0.0136], ["C", 0.8342, 0.9984, 0.0142], ["C", 0.6663, 0.1632, 0.0144], ["C", 0.834, 0.4979, 0.0147], ["C", 0.0018, 0.832, 0.0146], ["C", 0.0005, 0.3318, 0.014], ["Si", 0.1672, 0.6668, 0.058], ["Si", 0.3331, 0.9996, 0.058], ["Si", 0.1669, 0.1665, 0.0575], ["Si", 0.3337, 0.4998, 0.0574], ["Si", 0.5002, 0.8333, 0.058], ["Si", 0.4987, 0.3325, 0.0574], ["Si", 0.6666, 0.6661, 0.0577], ["Si", 0.8335, 0.9997, 0.0578], ["Si", 0.6665, 0.1657, 0.0579], ["Si", 0.8334, 0.4996, 0.0581], ["Si", 0.0004, 0.8331, 0.058], ["Si", 0.0001, 0.333, 0.0577], ["C", 0.1667, 0.5, 0.0725], ["C", 0.3333, 0.8333, 0.0725], ["C", 0.1667, 1.0, 0.0725], ["C", 0.3333, 0.3333, 0.0725], ["C", 0.5, 0.6667, 0.0725], ["C", 0.5, 0.1667, 0.0725], ["C", 0.6667, 0.5, 0.0725], ["C", 0.8333, 0.8333, 0.0725], ["C", 0.6667, 1.0, 0.0725], ["C", 0.8333, 0.3333, 0.0725], ["C", 0.0, 0.6667, 0.0725], ["C", 0.0, 0.1667, 0.0725], ["Si", 0.1667, 0.5, 0.1161], ["Si", 0.3333, 0.8333, 0.1161], ["Si", 0.1667, 1.0, 0.1161], ["Si", 0.3333, 0.3333, 0.1161], ["Si", 0.5, 0.6667, 0.1161], ["Si", 0.5, 0.1667, 0.1161], ["Si", 0.6667, 0.5, 0.1161], ["Si", 0.8333, 0.8333, 0.1161], ["Si", 0.6667, 1.0, 0.1161], ["Si", 0.8333, 0.3333, 0.1161], ["Si", 0.0, 0.6667, 0.1161], ["Si", 0.0, 0.1667, 0.1161], ["C", 0.1667, 0.6667, 0.1307], ["C", 0.3333, 0.0, 0.1307], ["C", 0.1667, 0.1667, 0.1307], ["C", 0.3333, 0.5, 0.1307], ["C", 0.5, 0.8333, 0.1307], ["C", 0.5, 0.3333, 0.1307], ["C", 0.6667, 0.6667, 0.1307], ["C", 0.8333, 0.0, 0.1307], ["C", 0.6667, 0.1667, 0.1307], ["C", 0.8333, 0.5, 0.1307], ["C", 0.0, 0.8333, 0.1307], ["C", 0.0, 0.3333, 0.1307], ["Si", 0.1667, 0.6667, 0.1742], ["Si", 0.3333, 0.0, 0.1742], ["Si", 0.1667, 0.1667, 0.1742], ["Si", 0.3333, 0.5, 0.1742], ["Si", 0.5, 0.8333, 0.1742], ["Si", 0.5, 0.3333, 0.1742], ["Si", 0.6667, 0.6667, 0.1742], ["Si", 0.8333, 0.0, 0.1742], ["Si", 0.6667, 0.1667, 0.1742], ["Si", 0.8333, 0.5, 0.1742], ["Si", 0.0, 0.8333, 0.1742], ["Si", 0.0, 0.3333, 0.1742], ["C", 1.0, 0.5, 0.1886], ["C", 0.1667, 0.8333, 0.1886], ["C", 0.0, 0.0, 0.1886], ["C", 0.1667, 0.3333, 0.1886], ["C", 0.3333, 0.6667, 0.1886], ["C", 0.3333, 0.1667, 0.1886], ["C", 0.5, 0.5, 0.1886], ["C", 0.6667, 0.8333, 0.1886], ["C", 0.5, 1.0, 0.1886], ["C", 0.6667, 0.3333, 0.1886], ["C", 0.8333, 0.6667, 0.1886], ["C", 0.8333, 0.1667, 0.1886], ["Si", 1.0, 0.5, 0.2323], ["Si", 0.1667, 0.8333, 0.2323], ["Si", 0.0, 0.0, 0.2323], ["Si", 0.1667, 0.3333, 0.2323], ["Si", 0.3333, 0.6667, 0.2323], ["Si", 0.3333, 0.1667, 0.2323], ["Si", 0.5, 0.5, 0.2323], ["Si", 0.6667, 0.8333, 0.2323], ["Si", 0.5, 1.0, 0.2323], ["Si", 0.6667, 0.3333, 0.2323], ["Si", 0.8333, 0.6667, 0.2323], ["Si", 0.8333, 0.1667, 0.2323], ["C", 0.1667, 0.6667, 0.2468], ["C", 0.3333, 0.0, 0.2468], ["C", 0.1667, 0.1667, 0.2468], ["C", 0.3333, 0.5, 0.2468], ["C", 0.5, 0.8333, 0.2468], ["C", 0.5, 0.3333, 0.2468], ["C", 0.6667, 0.6667, 0.2468], ["C", 0.8333, 0.0, 0.2468], ["C", 0.6667, 0.1667, 0.2468], ["C", 0.8333, 0.5, 0.2468], ["C", 0.0, 0.8333, 0.2468], ["C", 0.0, 0.3333, 0.2468], ["H", 0.1667, 0.6667, 0.2715], ["H", 0.3333, 0.0, 0.2715], ["H", 0.1667, 0.1667, 0.2715], ["H", 0.3333, 0.5, 0.2715], ["H", 0.5, 0.8333, 0.2715], ["H", 0.5, 0.3333, 0.2715], ["H", 0.6667, 0.6667, 0.2715], ["H", 0.8333, 0.0, 0.2715], ["H", 0.6667, 0.1667, 0.2715], ["H", 0.8333, 0.5, 0.2715], ["H", 0.0, 0.8333, 0.2715], ["H", 0.0, 0.3333, 0.2715], ["Zr", 0.0422, 0.9551, 0.7601], ["Zr", 0.1944, 0.8381, 0.8701], ["O", 0.5317, 0.7089, 0.7328], ["O", 0.4743, 0.322, 0.8578], ["O", 0.3623, 0.9698, 0.8988], ["O", 0.0314, 0.3474, 0.7162], ["O", 0.9669, 0.0792, 0.7338], ["O", 0.3227, 0.6629, 0.6687], ["O", 0.6642, 0.8277, 0.9618], ["O", 0.9979, 0.6402, 0.8526], ["O", 0.5517, 0.5878, 0.7811], ["Ga", 0.6639, 0.7908, 0.8807], ["O", 0.4821, 0.7563, 0.8951], ["Zr", 0.9086, 0.7265, 0.8239], ["O", 0.7964, 0.9733, 0.9], ["O", 0.2699, 0.9687, 0.7771], ["Ga", 0.1407, 0.3095, 0.9228], ["O", 0.9652, 0.2632, 0.9019], ["O", 0.3106, 0.4674, 0.8142], ["O", 0.2188, 0.1078, 0.7306], ["O", 0.1776, 0.3414, 0.9621], ["O", 0.7605, 0.255, 0.737], ["Zr", 0.5164, 0.4503, 0.8185], ["O", 0.3084, 0.7526, 0.8439], ["O", 0.5583, 0.0856, 0.7827], ["O", 0.0905, 0.8409, 0.726], ["O", 0.2951, 0.44, 0.8979], ["Ga", 0.1461, 0.5074, 0.691], ["O", 0.9949, 0.5741, 0.733], ["O", 0.3399, 0.6809, 0.962], ["Ga", 0.6685, 0.1691, 0.6975], ["O", 0.4879, 0.9917, 0.9618], ["O", 0.0204, 0.753, 0.7833], ["O", 0.6302, 0.1268, 0.9115], ["O", 0.841, 0.6675, 0.9619], ["O", 0.9912, 0.0085, 0.6703], ["O", 0.7008, 0.5084, 0.7245], ["O", 0.4179, 0.2515, 0.795], ["O", 0.0093, 0.5176, 0.9633], ["Zr", 0.4599, 0.7983, 0.7036], ["Ga", 0.9766, 0.0927, 0.8826], ["O", 0.8358, 0.678, 0.668], ["O", 0.1151, 0.1039, 0.7949], ["Zr", 0.8902, 0.6607, 0.7098], ["O", 0.1712, 0.8487, 0.6685], ["Ga", 0.7109, 0.0878, 0.7613], ["O", 0.381, 0.412, 0.7251], ["O", 0.649, 0.8313, 0.6707], ["O", 0.1796, 0.3538, 0.6714], ["O", 0.5078, 0.5794, 0.8564], ["Ga", 0.4416, 0.1435, 0.7638], ["Zr", 0.3566, 0.548, 0.7625], ["O", 0.8113, 0.1461, 0.6718], ["Zr", 0.4877, 0.4445, 0.8967], ["Zr", 0.0017, 0.649, 0.9326], ["O", 0.8012, 0.8223, 0.8495], ["Ga", 0.6827, 0.7593, 0.7615], ["O", 0.867, 0.4893, 0.9057], ["O", 0.1092, 0.9231, 0.84], ["O", 0.0045, 0.5218, 0.6699], ["O", 0.3355, 0.7248, 0.7818], ["Zr", 0.7998, 0.9752, 0.8187], ["O", 0.0987, 0.4308, 0.8485], ["O", 0.8264, 0.8067, 0.7291], ["Ga", 0.5225, 0.1717, 0.9432], ["O", 0.0676, 0.8482, 0.9075], ["Zr", 0.9181, 0.4262, 0.8686], ["O", 0.1342, 0.1378, 0.9074], ["Zr", 0.2822, 0.9981, 0.7009], ["O", 0.8479, 0.8491, 0.7893], ["O", 0.1865, 0.3411, 0.7629], ["O", 0.327, 0.1385, 0.96], ["O", 0.3895, 0.0295, 0.8379], ["O", 0.004, 0.9933, 0.9621], ["Ga", 0.6798, 0.6764, 0.9476], ["O", 0.4948, 0.2704, 0.9108], ["O", 0.5149, 0.5, 0.668], ["O", 0.166, 0.8328, 0.9615], ["O", 0.7284, 0.2738, 0.8549], ["O", 0.3407, 0.1775, 0.6707], ["Zr", 0.0816, 0.308, 0.8059], ["O", 0.6654, 0.3243, 0.9633], ["Zr", 0.5258, 0.3819, 0.7016], ["Zr", 0.1744, 0.7353, 0.7566], ["O", 0.2609, 0.6128, 0.7259], ["O", 0.8708, 0.1571, 0.7889], ["O", 0.4929, 0.0009, 0.6723], ["O", 0.839, 0.1629, 0.9624], ["O", 0.9736, 0.1382, 0.8425], ["Zr", 0.5297, 0.1651, 0.8734], ["O", 0.6591, 0.3156, 0.6715], ["O", 0.3512, 0.882, 0.7262], ["O", 0.038, 0.4539, 0.7847], ["O", 0.1883, 0.6778, 0.9044], ["O", 0.6407, 0.8988, 0.7814], ["Zr", 0.3096, 0.5751, 0.8588], ["O", 0.7272, 0.5385, 0.8202], ["O", 0.49, 0.1774, 0.7219], ["O", 0.6149, 0.932, 0.8402], ["Ga", 0.1449, 0.9999, 0.9374], ["Zr", 0.8288, 0.9715, 0.699], ["Zr", 0.4592, 0.9002, 0.8106], ["O", 0.6588, 0.9965, 0.7198], ["Ga", 0.7895, 0.1217, 0.9235], ["O", 0.6682, 0.6441, 0.9059], ["Zr", 0.3858, 0.8141, 0.9272], ["Ga", 0.254, 0.0669, 0.8138], ["O", 0.5156, 0.5067, 0.9598], ["Zr", 0.1656, 0.2625, 0.7188], ["Ga", 0.9448, 0.3922, 0.7477]]}, "definitions": "The barrier for holes is the channel's valence edge less the insulator's, and that for electrons is the insulator's conduction edge less the channel's. By our own rule, the glass's valence edge passes over one filled level for every 20 anions, which in oxides usually puts it 0.2 to 0.7 eV under the highest, and with nitrogen can put it further. Its conduction edge passes over up to as many empty levels that are spread over fewer than ten atoms.", "run_times": ["r²SCAN and HSE06 on the channel's crystal (8 atoms): 8 s on 16 vCPUs (Intel Xeon).", "melt, quench and vibrations of the glass with PET-MAD, 6 runs (112 atoms): 2,018 to 3,136 s each on 4 vCPUs (AMD EPYC).", "r²SCAN relaxation of the glass in the DFT code, 6 runs (112 atoms): 100 to 1,210 s each on 16 vCPUs (AMD EPYC, Intel Xeon).", "levels of the glass in the DFT code, once with HSE06 and twice with dielectric-dependent PBE0, 6 runs (112 atoms): 332 to 694 s each on 16 vCPUs (AMD EPYC, Intel Xeon).", "melt and quench of the insulator on the channel with PET-MAD, 10 runs (278 atoms): 1,293 to 3,552 s each on 16 vCPUs (AMD EPYC).", "r²SCAN relaxation of the stack in the DFT code, 10 runs (374 atoms): 189 to 308 s each on 16 vCPUs (AMD EPYC, Intel Xeon)."]}